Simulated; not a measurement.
{"formula": "KNbO3", "space_group": "Amm2", "property": "surface energy and band edges", "of": {"face": "(0 3 1)", "terminations": ["O (out of KO), with NbO (out of NbO2) at 0.91 Å and KO at 1.82 Å beneath it as cut", "O (out of NbO2), with K (out of KO) at 0.85 Å and NbO2 at 1.78 Å beneath it as cut"]}, "method": {"name": "r²SCAN on a slab", "program": "dft"}, "notes": ["The cut isn't flat, but goes round some atoms.", "The cut breaks 27.8 K–O (2.74 to 2.86 Å) and 8.3 Nb–O (2.19 Å) bonds per nm², for the two new faces together.", "The slab's two sides differ, so its energy and stress are their means, and any pair of numbers is in the order of the terminations.", "The slab is bare and stoichiometric. A learned potential (PET-OMat) chose its cut.", "The remaining notes are on the crystal's structure and ground state.", "The gap in r²SCAN is typically 20 to 30% too narrow, by our tests."], "caution": "Some of these results are doubtful; see the notes after them.", "values": {"mean_surface_energy_J_per_m2": null, "ionisation_energy_eV": null, "electron_affinity_eV": null}, "structure": {"cell": {"a": 3.966, "b": 5.716, "c": 5.742}, "sites": [["K", "2a", 0, 0, 0], ["Nb", "2b", 0.5, 0, 0.4854], ["O", "2a", 0, 0, 0.5226], ["O", "4e", 0.5, 0.2463, 0.2703]], "relaxed_in": "r²SCAN", "starting_structure": "a measured one from the Crystallography Open Database", "slab": {"atoms": 45, "thickness_A": 16.3, "surface_cell": {"a": 3.97, "b": 9.07, "gamma": 90.0}}}, "ground_state": {"method": "r²SCAN", "program": "dft", "energy_above_hull_meV_per_atom": 0, "magnetic_order": "none"}, "notes_on_the_results": {"notes": ["As cut, the slab has an electric field inside, from a polar cut or from charge that passes between its sides, and it wasn't relaxed. Another termination of this face needn't have one. Such a field tilts a slab's levels, and makes its energy depend on its thickness. So its figures are unreliable, and none is given as a value."], "on_the_method": {"known_error": "None applies, since it gives no value."}}, "run_times": {"this_property": ["The learned potential PET-OMat, first guess at the structure, which DFT may not use (5 atoms): 15 s on 4 vCPUs (AMD EPYC).", "The learned potential PET-OMat, screening and relaxations of candidate slabs, 4 runs (at most 128 atoms): from 42 s (1 face) to 2.3 min (12 faces) on 16 vCPUs (Intel Xeon), summing to 4.5 min.", "r²SCAN single point, 5 runs (cell with vacuum): from 14 s (30 atoms, 30 k-points) to 61 s (30 atoms, 196 k-points) on 16 vCPUs (AMD EPYC), summing to 2.5 min.", "r²SCAN single point, 9 runs: from 5 s (5 atoms, 180 k-points) to 36 s (35 atoms, 24 k-points, cell with vacuum) on 4 vCPUs, summing to 2.8 min.", "r²SCAN relaxation in a fixed cell, 3 runs (cell with vacuum): from 17 s (35 atoms, 15 k-points, 7 steps) to 30 s (60 atoms, 8 k-points, 8 steps) on 16 vCPUs, summing to 68 s.", "r²SCAN relaxation in a fixed cell (25 atoms, 15 k-points, cell with vacuum, 7 steps): 28 s on 4 vCPUs (AMD EPYC 9R45).", "r²SCAN single point with band energies, 2 runs (cell with vacuum): 35 s (35 atoms, 24 k-points, bands at 33 k-points) and 84 s (60 atoms, 15 k-points, bands at 35 k-points) on 16 vCPUs (AMD EPYC).", "r²SCAN single point with band energies, 2 runs (5 atoms, bands at 1 k-point): 5 s (128 k-points) and 5 s (108 k-points) on 4 vCPUs (AMD EPYC).", "HSE06 single point with band energies (5 atoms, 128 k-points, bands at 2 k-points): 7 s on 16 vCPUs (AMD EPYC).", "HSE06 single point, 2 runs (cell with vacuum): 30 s (25 atoms, 12 k-points) and 54 s (40 atoms, 6 k-points) on 16 vCPUs (AMD EPYC).", "Together these used 3.3 vCPU-hours.", "These runs were for 4 cuts of its faces together."]}}